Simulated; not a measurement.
{"formula": "Zr2Mn3Ni4", "space_group": "C2/m", "property": "relaxed structure and formation energy", "method": {"name": "r²SCAN", "program": "dft", "known_error": "On magnetic metals in our tests, it missed measured formation enthalpies by 0.08 eV per atom and volumes by 2% on average. Its competing phases and elements may have used any of our builds. Put on one zero, their energies agreed within 0.13 meV per atom in nine of ten, but about one magnetic run in fifty ended in another state."}, "notes": ["A learned potential took the relaxation's first steps, and DFT finished it. No distortion of lower symmetry was looked for, except any that an order of spins or orbitals brings, so the crystal may be unstable against one.", "The hull is built from a list of measured and predicted phases of these elements, in the same method. Most of those were relaxed by a learned potential and then loosely by DFT, which in a few left the potential's cell as it was.", "In our tests the cohesive energies of 22 transition metals missed by 0.4 eV per atom on average, and a compound carries its elements' errors in proportion.", "The states at the Fermi level are averaged over about 0.1 eV.", "A label such as Mn1 counts that element's sites, in the structure's order.", "Our list of phases has no other structure of this formula, so none was compared.", "A non-collinear magnetic order, of which none was calculated, may be lower.", "r²SCAN can give a metal moments that are too large, or that the real one lacks, and can choose the wrong order.", "r²SCAN's large moments on Mn made several metals' volumes over 5% too large in our tests."], "caution": "Some of these results are doubtful; see the notes after them.", "values": {"formation_energy_eV_per_atom": -0.268, "energy_above_hull_meV_per_atom": 71, "cohesive_energy_eV_per_atom": 4.68, "band_gap_eV": 0.0, "states_at_fermi_level_per_eV_per_atom": 0.7, "unenhanced_sommerfeld_coefficient_mJ_per_K2_per_mol_of_atoms": 1.64, "density_g_per_cm3": 7.73, "volume_Å3_per_atom": 13.89, "magnetic_order": "antiferromagnetic", "kind_of_order_is_decided_in_this_method": false, "net_moment_μB_per_formula_unit": 0.0, "dimensions_of_bonding": 3, "is_polar": false, "nearest_neighbours_Å": {"Mn–Mn": 2.4, "Ni–Ni": 2.43, "Zr–Ni": 2.7}, "neighbours": {"Zr": "8 Ni (2 at 2.70, 2 at 2.76 and 4 at 2.87 Å), 6 Mn (1 at 2.94, 3 at 3.00 and 2 at 3.03 Å) and 2 Zr at 3.30 and 3.50 Å", "Mn1": "4 Mn at 2.45 Å, 4 Ni at 2.53 Å and 4 Zr (2 at 2.94 and 2 at 3.00 Å) [icosahedron]", "Mn2": "4 Mn (2 at 2.40 and 2 at 2.45 Å), 4 Ni (2 at 2.50 and 2 at 2.52 Å) and 4 Zr (2 at 3.00 and 2 at 3.03 Å) [icosahedron]", "Ni": "5 Ni (1 at 2.43 and 4 at 2.72 to 2.87 Å), 3 Mn (1 at 2.50, 1 at 2.52 and 1 at 2.53 Å) and 4 Zr (1 at 2.70, 1 at 2.76 and 2 at 2.87 Å)"}, "lowest_mixture_of_other_formulas": [{"formula": "MnNi", "space_group": "Pm-3m", "share_of_atoms": 0.518, "formation_energy_eV_per_atom": -0.292, "structure_is_from": "the Materials Project"}, {"formula": "ZrNi", "space_group": "Cmcm", "share_of_atoms": 0.37, "formation_energy_eV_per_atom": -0.456, "structure_is_from": "the Materials Project"}, {"formula": "ZrMn2", "space_group": "P6_3/mmc", "share_of_atoms": 0.111, "formation_energy_eV_per_atom": -0.171, "structure_is_from": "the Materials Project"}], "energy_above_that_mixture_meV_per_atom": 71}, "structure": {"cell": {"a": 4.798, "b": 8.566, "c": 6.395, "beta": 108.03}, "sites": [["Zr", "4i", 0.3728, 0, 0.7123], ["Mn", "2a", 0, 0, 0], ["Mn", "4e", 0.25, 0.25, 0], ["Ni", "8j", 0.137, 0.1673, 0.3425]], "relaxed_in": "r²SCAN", "before_relaxation": {"source": "a calculated one, made by putting other elements into a structure from the Materials Project or the Crystallography Open Database and relaxing it with the learned potential PET-OMat", "space_group": "C2/m", "cell": {"a": 4.65, "b": 8.165, "c": 6.408, "beta": 105.33}, "sites": [["Zr", "4i", 0.3959, 0, 0.7303], ["Mn", "2a", 0, 0, 0], ["Mn", "4e", 0.25, 0.25, 0], ["Ni", "8j", 0.1221, 0.1693, 0.3418]]}}, "notes_on_the_results": {"notes": ["The formation energy is relative to ω-Zr (lower in r²SCAN than its usual form), antiferromagnetic δ-Mn (lower in r²SCAN than its usual form) and ferromagnetic fcc Ni.", "The magnetic order is undecided, since the lowest states are too close to rank with confidence.", "In its magnetic order, a distortion shifts atoms by up to 0.09 Å, which is averaged out in the structure that is given."]}, "run_times": {"relaxation_and_ground_state": ["The learned potential PET-OMat, first guess at the structure, which DFT may not use (9 atoms): 8 s on 4 vCPUs (AMD EPYC).", "r²SCAN single point, 9 runs (spin-polarised): from 15 s (9 atoms, 81 k-points) to 5.4 min (18 atoms, 360 k-points) on 4 vCPUs, summing to 10 min.", "r²SCAN single point, 10 runs (spin-polarised): from 8 s (9 atoms, 384 k-points, light settings) to 47 s (18 atoms, 384 k-points) on 16 vCPUs, summing to 4.3 min.", "r²SCAN single point, 3 runs (18 atoms, spin-polarised, light settings): from 4 s to 4 s (both of those: 224 k-points) on one H100 GPU, summing to 12 s.", "r²SCAN relaxation, 2 runs (9 atoms, spin-polarised, 10 steps): 84 s (384 k-points) and 3.0 min (320 k-points) on 4 vCPUs (Intel Xeon 6975P-C).", "r²SCAN relaxation, 6 runs (spin-polarised): from 17 s (9 atoms, 320 k-points, 3 steps) to 1.7 min (9 atoms, 320 k-points, 10 steps) on 16 vCPUs, summing to 6.7 min.", "r²SCAN relaxation, 2 runs (spin-polarised): 5 s (9 atoms, 770 k-points, 2 steps) and 5 s (18 atoms, 175 k-points, 6 steps) on one H100 GPU.", "r²SCAN single point (9 atoms, 384 k-points, spin-polarised, light settings): 71 s on 4 vCPUs (Intel Xeon 6975P-C).", "r²SCAN single point with band energies (18 atoms, 384 k-points, bands at 257 k-points, spin-polarised): 1.7 min on 16 vCPUs (AMD EPYC).", "Together these used 4.4 vCPU-hours and 22 s of an H100."]}}